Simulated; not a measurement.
{"formula": "Ni15Cu4Zn", "space_group": "P4/mmm", "property": "magnetic ground state among collinear orders", "method": {"name": "r²SCAN", "program": "dft", "known_error": "On metals of V to Ni other than oxides and halides in our tests, it told rightly whether a magnet has a net moment or is an antiferromagnet in 82 of 96, made strong magnets' net moments 14% too large on average, and gave moments to 13 of 22 that have no magnetic order. Its competing phases and elements may have used any of our builds. Put on one zero, their energies agreed within 0.13 meV per atom in nine of ten, but about one magnetic run in fifty ended in another state."}, "notes": ["The moments are spins alone, and a site's is that within a sphere whose radius is about 0.4 of its atom's shortest bond.", "A label such as Ni1 counts that element's sites, in the structure's order.", "Moments that are too large can reverse the polarisation's sign, as they do in iron.", "In our tests r²SCAN made most magnetic metals' net moments too large, a few by over half. A weak moment can be several times too large, and even a large one may not be real."], "caution": "Some of these results are doubtful; see the notes after them.", "structure": {"cell": {"a": 3.504, "c": 17.529}, "sites": [["Ni", "1a", 0, 0, 0], ["Ni", "2e", 0, 0.5, 0.5], ["Ni", "2g", 0, 0, 0.2013], ["Ni", "2g", 0, 0, 0.4005], ["Ni", "4i", 0, 0.5, 0.1018], ["Ni", "4i", 0, 0.5, 0.3009], ["Cu", "2h", 0.5, 0.5, 0.2012], ["Cu", "2h", 0.5, 0.5, 0.4004], ["Zn", "1c", 0.5, 0.5, 0]], "relaxed_in": "r²SCAN", "starting_structure": "a calculated one from the Alexandria database"}, "values": {"magnetic_order": "ferromagnetic", "kind_of_order_is_decided_in_this_method": true, "net_moment_μB_per_formula_unit": 8.23, "magnetisation_T": 0.45, "site_moments_μB": {"Ni1": 0.51, "Ni2": 0.62, "Ni3": 0.59, "Ni4": 0.64, "Ni5": 0.56, "Ni6": 0.62, "Cu1": 0.03}, "spin_polarisation_at_fermi_level_percent": -63, "list_of_orders": [{"order": "parallel spins", "energy_meV_per_magnetic_atom": 0}, {"order": "spins opposed in none of the Ni2–Ni4 pairs at 2.47 Å, all of the Ni3–Ni5 pairs at 2.47 Å, none of the Ni3–Ni6 pairs at 2.47 Å and none of the Ni4–Ni6 pairs at 2.47 Å", "energy_meV_per_magnetic_atom": 17.2}, {"order": "spins opposed in none of the Ni2–Ni4 pairs at 2.47 Å, none of the Ni3–Ni5 pairs at 2.47 Å, none of the Ni3–Ni6 pairs at 2.47 Å and all of the Ni4–Ni6 pairs at 2.47 Å", "energy_meV_per_magnetic_atom": 17.3}]}, "ground_state": {"method": "r²SCAN", "program": "dft", "energy_above_hull_meV_per_atom": 48}, "notes_on_the_results": {"notes": ["By their coarse meshes of k-points, the list's energies can be several meV off.", "The polarisation is averaged over about 0.1 eV, and is negative since it favours the minority spin.", "This is the lowest state found from 43 collinear starts. The list's distances and energies, per Ni, are from rougher runs with fewer k-points, on the structure relaxed from parallel spins. With the two compared states relaxed and with the full k-points, the best other state lies 16.1 meV per Ni higher. The list leaves out further states, from +18.2 up."]}}